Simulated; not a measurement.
{"formula": "Pd5In", "space_group": "Cmmm", "property": "orbital make-up of the electronic states", "method": {"name": "r²SCAN, with Löwdin's projections of the states", "program": "our DFT code", "known_error": "In our tests on 61 crystals, our DFT code and VASP agreed within 0.05 eV on a centre and 1 point on a share nine times in ten, but another choice of orbitals often changes a share by 10 to 60% of itself, and typically moves a centre by 0.1 eV, or by 0.3 for an early metal's d and 0.7 for a metal's p."}, "notes": ["Our DFT code projects the states on free atoms' orbitals, made orthogonal by Löwdin's method, and our own script averages over energy, so counts and shares are approximate.", "A shell's centre is the mean energy of the middle 80% of its filled states, over all its element's atoms, and its marks are the means around their 10% and 90% points. Its count includes its share of the bonds, so a formally empty shell has one too.", "Energies are from the Fermi level, and states are counted down to −12 eV, or −17 for In 5s and In 5p. A shell may have gaps between its marks, so its centre is a mean and needn't be a level. Weight in a distant band can pull a mark far out, and the centre too.", "Densities of states are of both spins, and are converged to about 5%, except beside narrow peaks and in dips. Those at the Fermi level are averaged over about 0.1 eV, so beside a steep edge they take in its tail.", "The rest of the states lies in shells that aren't named, such as most elements' outer s, or in no orbital, as between the atoms. Most metals' empty p shells aren't projected on, so their neighbours' counts and shares take in part of that weight.", "These states are calculated without spin–orbit coupling, which would split In 5p."], "values": {"filled_shells": {"Pd 4d": {"electrons_per_atom": 9.3, "centre_eV": -2.48, "lower_mark_eV": -4.4, "upper_mark_eV": -0.6}, "In 5s": {"electrons_per_atom": 1.1, "centre_eV": -6.34, "lower_mark_eV": -7.9, "upper_mark_eV": -1.7}, "In 5p": {"electrons_per_atom": 1.9, "centre_eV": -3.69, "lower_mark_eV": -5.5, "upper_mark_eV": -1.2}}, "states_at_the_fermi_level_per_eV_per_atom": 0.77, "mean_states_per_eV_per_atom_in_ranges_from_the_fermi_level": {"−1.5 to 0 eV": 1.61, "−0.3 to 0 eV": 1.15, "0 to 0.3 eV": 0.49, "0 to 1.5 eV": 0.34}, "shares_at_the_fermi_level_percent": {"Pd 4d": 87, "In 5p": 4, "In 5s": 2, "the rest": 7}, "states_at_the_fermi_level_per_eV_per_atom_of_its_element": {"Pd 4d": 0.8, "In 5s": 0.095, "In 5p": 0.17}}, "structure": {"cell": {"a": 3.951, "b": 11.768, "c": 4.022}, "sites": [["Pd", "2a", 0, 0, 0], ["Pd", "4i", 0, 0.332, 0], ["Pd", "4j", 0, 0.1676, 0.5], ["In", "2c", 0.5, 0, 0.5]], "relaxed_in": "r²SCAN", "starting_structure": "a calculated one from the Alexandria database"}, "ground_state": {"method": "r²SCAN", "program": "our DFT code", "energy_above_hull_meV_per_atom": 3, "magnetic_order": "none"}, "notes_on_the_results": {"notes": ["Within 1.5 eV of the Fermi level the density of states, per eV and atom and averaged over about 0.1 eV, is highest (2.17) at −1.15 eV. Within 1.5 eV of the Fermi level it is lowest (0.24) at +1.40 eV."]}, "run_times": {"this_property": ["Our DFT code, r²SCAN single point with density of states (6 atoms, 900 k-points, 5,184-point k-mesh for the density of states): 23 s on 16 vCPUs (AMD EPYC)."]}}